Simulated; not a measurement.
{"formula": "Fe3Se4S2", "space_group": "Pm", "property": "Bader charges", "method": {"name": "r²SCAN, with Bader's analysis of the density", "program": "our DFT code", "known_error": "In our tests on over 100 crystals, our DFT code's and VASP's mean charges of an element differed by 0.01 e in the median, and by about 0.3 e at most, in perchlorates, where our DFT code's match a calculation with all the electrons."}, "notes": ["Sites are numbered by element in the order of the structure's list, and are given only where an element's atoms differ by 0.05 e or more.", "A Bader charge is not an oxidation state: in a salt it's usually smaller, and in an alloy it also counts how the atoms share the space.", "Our own script averages the atoms' charges, and gives any maximum of the density on a bond between two like atoms of a non-metal or metalloid to those atoms."], "values": {"mean_charges_e": {"Fe": 0.69, "Se": -0.26, "S": -0.51}, "charges_of_unlike_sites_e": {"Fe1": 0.69, "Fe2": 0.77, "Fe3": 0.69, "Fe4": 0.65, "Fe5": 0.69, "Fe6": 0.65, "S1": -0.48, "S2": -0.49, "S3": -0.53, "S4": -0.54}, "mean_basin_volumes_Å3": {"Fe": 9.9, "Se": 18.7, "S": 17.5}}, "structure": {"cell": {"a": 7.421, "b": 3.517, "c": 10.815, "beta": 99.01}, "sites": [["Fe", "1a", 0, 0, 0], ["Fe", "1a", 0.3325, 0, 0.6751], ["Fe", "1a", 0.6648, 0, 0.3348], ["Fe", "1b", 0.1686, 0.5, 0.3447], ["Fe", "1b", 0.4979, 0.5, 0.0052], ["Fe", "1b", 0.8373, 0.5, 0.6785], ["Se", "1a", 0.0167, 0, 0.6244], ["Se", "1a", 0.3153, 0, 0.0566], ["Se", "1a", 0.3484, 0, 0.2878], ["Se", "1a", 0.6506, 0, 0.7273], ["Se", "1a", 0.6817, 0, 0.9533], ["Se", "1a", 0.9833, 0, 0.3942], ["Se", "1b", 0.6524, 0.5, 0.4794], ["Se", "1b", 0.9857, 0.5, 0.1448], ["S", "1b", 0.0124, 0.5, 0.8663], ["S", "1b", 0.3218, 0.5, 0.8124], ["S", "1b", 0.3414, 0.5, 0.5367], ["S", "1b", 0.6737, 0.5, 0.1984]], "relaxed_in": "r²SCAN", "starting_structure": "a calculated one from the Materials Project"}, "ground_state": {"method": "r²SCAN", "program": "our DFT code", "energy_above_hull_meV_per_atom": 47, "magnetic_order": "none"}, "notes_on_the_results": {"notes": ["The remaining notes are on the crystal's structure and ground state.", "At its size, the gap in r²SCAN is typically 20 to 40% too narrow, by our tests, and can be under half the real one."]}, "run_times": {"this_property": ["Our DFT code, r²SCAN single point with Bader charges (18 atoms, 140 k-points): 30 s on 16 vCPUs (AMD EPYC)."]}}